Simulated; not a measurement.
{"formula": "Y3Al5O12", "space_group": "Ia-3d", "property": "a dopant's or impurity's charge states, levels and formation energy", "of": {"defect": "B on Al's site", "site": ["Al", "24d", 0.375, 0, 0.25]}, "series": ["Guests on Al's site in Y3Al5O12 (Ia-3d)", "B on Al's site in different crystals"], "results": {"r²SCAN": {"method": {"name": "r²SCAN supercell at one k-point, searched from several starting structures in PBEsol, corrected for its size, and set against HSE06's band edges, with the energies of the states that are stable or nearly so from a larger supercell of 160 atoms", "program": "VASP 6.6.1 for the supercells and the alignment of the band edges, and our DFT code for the host's permittivities, gap in HSE06 and competing phases, with our own scripts for the search, the relaxations and the size correction", "known_error": "As it's run here, against 16 measured levels of s and p elements on a site (12 in Si or Ge), this method was 0.09 eV off on average, or 7% of the gap (34% at worst), where guessing mid-gap is 31% off. That passed our mark. It gave no value for 2 more. The tests of the method as it's run here weren't blind: the calculation, and our rules for which values count, were refined after results on those cases had been seen, though nothing was fitted to them. Localised holes have come out as much as 0.8 eV too deep, which for Zn in Ga₂O₃ was 108% of the measured depth. Formation energies were checked only for 8 interstitial 3d metals in Si, and were 0.43 eV (16%) from measured ones on average, and mostly too low.", "formation_energies": "They are VASP's, all lowered by 0.04 eV, which is our DFT code's difference from it on single points at a charge of 0, each with its own elements. That is because VASP's PAW files here are lighter."}, "values": {"host_band_gap_in_HSE06_eV": 6.25, "stable_charges": [2, 1, 0], "transition_levels": [{"charges": "+2/+1", "above_valence_band_eV": null, "below_conduction_band_eV": null}, {"charges": "+1/0", "rests_on": "the carrier's orbital in the distorted cell without it, which avoids self-interaction", "above_valence_band_eV": 1.5, "below_conduction_band_eV": 4.75, "kind": "hole localised at the defect"}], "formation_energy_with_fermi_level_at_valence_band_top_eV": {"+2": -0.53, "+1": -0.51, "0": 0.99, "-2": 14.47}, "formation_energy_with_fermi_level_in_mid_gap_eV": 0.99, "growth_for_these_energies": {"favours_the_defect": "most", "chemical_potentials_from_elements_at_0_K_eV": {"B": -5.15, "Al": -6.62}, "in_equilibrium_with": ["solid Al₂O₃ from the Materials Project", "solid YBO₃ from the Materials Project"]}, "unpaired_electrons": {"+2": null, "+1": 1, "0": 0}, "capture_of_a_carrier": {"charge_before": 1, "captures": "electron", "zero_phonon_line_eV": 4.76, "relaxation_energy_eV": 1.63, "mean_phonon_energy_meV": null, "huang_rhys_factor": null, "classical_barrier_to_nonradiative_capture_eV": null, "emission_peak_if_radiative_eV": 3.12, "emission_width_at_300_K_eV": null}}, "bader_charges": {"method": "Bader's partition of r²SCAN's density in our DFT code, on VASP's structures and spins, in units of e. They are usually much smaller than formal charges.", "by_the_cell's_charge": {"+2": {"guest": 2.43, "atom_that_it_replaces": 2.57, "nearest_neighbours": [{"element": "O", "count": 4, "mean_charge": -1.23, "in_the_perfect_crystal": -1.64}]}, "0": {"guest": 2.41, "atom_that_it_replaces": 2.57, "nearest_neighbours": [{"element": "O", "count": 4, "mean_charge": -1.6, "in_the_perfect_crystal": -1.64}]}}}, "second_code": {"method": "Our DFT code repeated the stable states in r²SCAN as single points on VASP's structures and spins, with its own PAW files and its own energies of the elements. It then searched each for a lower electronic state, with the spin free and the atoms held. The structures, the band edges, any change in a larger supercell and any hydrogen-like estimate are taken from the first calculation, so those aren't checked. For a localised carrier only the closed shell at its structure was repeated, since its energy is taken from that.", "levels_above_valence_band": {"(+1/0)": {"VASP_eV": 1.5, "dft_eV": 1.53, "difference_as_percent_of_the_gap": 0.5}}, "formation_energy_from_the_elements_in_mid_gap": {"VASP_eV": 2.5, "dft_eV": 2.46, "difference_as_percent": -1.6}, "search_by_charge": {"+2": "It found no state more than 0.05 eV lower.", "0": "It found no state more than 0.05 eV lower."}}}, "HSE06": {"method": {"name": "HSE06 supercell at one k-point, with the atoms relaxed from where r²SCAN left them after a search in PBEsol, and corrected for its size, with r²SCAN's changes of energy in a larger supercell of 160 atoms", "program": "Our DFT code, after the semilocal runs in VASP 6.6.1, with our own scripts for the search, the relaxations and the size correction", "known_error": "As it's run here, against 18 measured levels of s and p elements on a site (13 in Si or Ge), this method was 0.08 eV off on average, or 9% of the gap (36% at worst), and mostly too high, where guessing mid-gap is 32% off. That passed our mark. The tests of the method as it's run here weren't blind: the calculation, and our rules for which values count, were refined after results on those cases had been seen, though nothing was fitted to them. It usually binds a localised hole less deeply than the study in r²SCAN does."}, "values": {"host_band_gap_eV": 6.28, "stable_charges": [2, 1, 0], "transition_levels": [{"charges": "+2/+1", "above_valence_band_eV": 0.72, "below_conduction_band_eV": 5.56}, {"charges": "+1/0", "above_valence_band_eV": 1.09, "below_conduction_band_eV": 5.19}], "capture_of_a_carrier": {"charge_before": 1, "captures": "electron", "zero_phonon_line_eV": 5.19, "relaxation_energy_eV": 1.66, "mean_phonon_energy_meV": null, "huang_rhys_factor": null, "classical_barrier_to_nonradiative_capture_eV": null, "emission_peak_if_radiative_eV": 3.53, "emission_width_at_300_K_eV": null}}}, "DD-RSH-CAM": {"method": {"name": "DD-RSH-CAM supercell at one k-point, with the atoms relaxed from where r²SCAN left them after a search in PBEsol, and corrected for its size, with r²SCAN's changes of energy in a larger supercell of 160 atoms", "program": "Our DFT code, after the semilocal runs in VASP 6.6.1, with our own scripts for the search, the relaxations and the size correction", "known_error": "As it's run here, against 16 measured levels of s and p elements on a site (13 in Si or Ge), this method was 0.10 eV off on average, or 10% of the gap (42% at worst), and mostly too high, where guessing mid-gap is 31% off. That passed our mark. It gave no value for 2 more. The tests of the method as it's run here weren't blind: the calculation, and our rules for which values count, were refined after results on those cases had been seen, though nothing was fitted to them. Localised holes have come out over 1 eV too deep, which for Li in MgO is over 150% of the measured depth."}, "values": {"host_band_gap_eV": 8.08, "stable_charges": null, "transition_levels": [{"charges": "+2/+1", "above_valence_band_eV": null, "below_conduction_band_eV": null}, {"charges": "+1/0", "above_valence_band_eV": null, "below_conduction_band_eV": null}, {"charges": "0/-2", "above_valence_band_eV": null, "below_conduction_band_eV": null}]}}}, "agreement": "The functionals r²SCAN and HSE06 agree that this defect can turn positive (a donor level), and that it is stable at a charge of +2, +1 and 0. A level counts here however deep it is, and needn't dope the crystal. The defect has no settled list of charges in DD-RSH-CAM. The one level that can be compared is (+1/0): r²SCAN and HSE06 put it 24% and 17% of the way up their gaps, and differ by 7% of the gap. Levels that aren't settled in r²SCAN and DD-RSH-CAM are left out of this comparison, and may differ more. These results aren't independent: the hybrids start from r²SCAN's structures and spins, or from each other's, and try no other charge, and r²SCAN takes HSE06's band edges.", "formation_energy_from_the_elements_in_mid_gap": {"about": "The guest comes from its element at 0 K, and any atom that it replaces returns to its own, so no compound limits their chemical potentials. The Fermi level is in the middle of HSE06's gap, and each method has its own lowest charge there. The elements have r²SCAN's structures and magnetic orders in each method, but for weak moments and moves worth under 0.05 eV, and any change that r²SCAN found in a larger supercell is added in each. Unless it's noted otherwise, the r²SCAN and rev-vdW-DF2 values are VASP's, shifted by our DFT code's difference from it on single points in r²SCAN. The HSE06 value comes from the same code and supercells as its levels, with no dispersion forces. The rev-vdW-DF2 value comes from single points in VASP on r²SCAN's structures and spins, at each charge within 0.5 eV of the lowest in r²SCAN. HSE06's and rev-vdW-DF2's formation energies haven't been checked against measurements.", "r²SCAN": {"program": "VASP, shifted towards our DFT code", "charge": 0, "energy_eV": 2.46}, "HSE06": {"program": "our DFT code", "charge": 0, "energy_eV": 2.31, "by_charge_with_fermi_level_at_valence_band_top_eV": {"+2": 0.49, "+1": 1.22, "0": 2.31}}, "rev-vdW-DF2": {"program": "VASP, shifted towards our DFT code", "charge": 0, "energy_eV": 2.1}, "agreement": {"on_the_sign": "they agree", "spread_eV": 0.36, "spread_as_percent_of_the_mean_size": 16}}, "explaining_quantities": {"about": "These are for the first supercell, and the charges that came out stable, except those whose energy is only an estimate. Each functional relaxes from the last one's structure, and stops once it's predicted to gain under 8 meV more (16 in r²SCAN, after its first step), so distances may be a few hundredths of an Å off its own minimum, or still the last one's. One k-point can split bonds that should be equal, by as much as 6% for a soft centre in a narrow gap, and so a splitting of that size doesn't show a real distortion. A guest's move off its site may be false too. Orbitals are Kohn–Sham ones at the supercell's one k-point, which misses the band edges, and count from that functional's own valence-band top with no correction for the cell's charge, so they aren't transition levels. The nearest atoms needn't all be bonded.", "host_band_edges_on_r²SCAN's_structure_with_the_mean_potentials_aligned": {"r²SCAN": {"valence_band_top_eV": 0.0, "conduction_band_bottom_eV": 5.12}, "HSE06": {"valence_band_top_eV": -0.83, "conduction_band_bottom_eV": 5.42}}, "host_static_permittivity_in_r²SCAN_principal_values": [11.2, 11.2, 11.2], "r²SCAN": {"moments_and_shares": "within VASP's atomic spheres", "nearest_atoms_of_the_replaced_atom_Å": {"O": [1.77, 1.77, 1.77, 1.77]}, "by_charge": {"+2": {"is_settled": false, "nearest_atoms_Å": {"O": [1.41, 1.41, 1.51, 1.52]}, "guest_off_its_site_Å": 0.42, "largest_move_of_a_host_atom_Å": 0.65, "the_cell's_moment_μB": 0, "highest_filled_orbital": {"eV": -0.08, "percent_on_the_guest": 0}, "lowest_empty_orbital": {"eV": 3.03, "percent_on_the_guest": 1}}, "+1": {"nearest_atoms_Å": {"O": [1.39, 1.4, 1.4, 2.61]}, "guest_off_its_site_Å": 0.56, "largest_move_of_a_host_atom_Å": 0.33, "percent_of_the_trapped_carrier_on_the_guest": 0}, "0": {"no_atom_moved_in_this_functional": true, "nearest_atoms_Å": {"O": [1.53, 1.53, 1.53, 1.54]}, "guest_off_its_site_Å": 0.0, "largest_move_of_a_host_atom_Å": 0.25, "the_cell's_moment_μB": 0, "highest_filled_orbital": {"eV": 0.19, "percent_on_the_guest": 0}, "lowest_empty_orbital": {"eV": 5.33, "percent_on_the_guest": 0}}}}, "HSE06": {"moments_and_shares": "Hirshfeld's and Voronoi's, in our DFT code", "nearest_atoms_of_the_replaced_atom_Å": {"O": [1.77, 1.77, 1.77, 1.77]}, "by_charge": {"+2": {"nearest_atoms_Å": {"O": [1.41, 1.4, 1.51, 1.51]}, "guest_off_its_site_Å": 0.42, "largest_move_of_a_host_atom_Å": 0.66, "the_cell's_moment_μB": 0, "highest_filled_orbital": {"eV": -0.09, "percent_on_the_guest": 0}, "lowest_empty_orbital": {"eV": 5.09, "percent_on_the_guest": 1}}, "+1": {"nearest_atoms_Å": {"O": [1.39, 1.4, 1.4, 2.61]}, "guest_off_its_site_Å": 0.55, "largest_move_of_a_host_atom_Å": 0.33, "the_cell's_moment_μB": 1, "moment_on_the_guest_μB": 0.01, "highest_filled_orbital": {"eV": -0.08, "percent_on_the_guest": 0}, "lowest_empty_orbital": {"eV": 2.57, "percent_on_the_guest": 1}}, "0": {"no_atom_moved_in_this_functional": true, "nearest_atoms_Å": {"O": [1.53, 1.53, 1.53, 1.54]}, "guest_off_its_site_Å": 0.0, "largest_move_of_a_host_atom_Å": 0.25, "the_cell's_moment_μB": 0, "highest_filled_orbital": {"eV": 0.18, "percent_on_the_guest": 1}, "lowest_empty_orbital": {"eV": 6.52, "percent_on_the_guest": 0}}}}, "DD-RSH-CAM": {"moments_and_shares": "Hirshfeld's and Voronoi's, in our DFT code", "nearest_atoms_of_the_replaced_atom_Å": {"O": [1.76, 1.76, 1.76, 1.76]}, "by_charge": {"+4": {"is_settled": false, "nearest_atoms_Å": {"O": [1.32, 1.34, 1.46, 2.14]}, "guest_off_its_site_Å": 0.65, "largest_move_of_a_host_atom_Å": 1.44, "the_cell's_moment_μB": 0, "highest_filled_orbital": {"eV": -0.08, "percent_on_the_guest": 0}, "lowest_empty_orbital": {"eV": 7.4, "percent_on_the_guest": 8}}, "+2": {"is_settled": false, "nearest_atoms_Å": {"O": [1.4, 1.4, 1.49, 1.5]}, "guest_off_its_site_Å": 0.42, "largest_move_of_a_host_atom_Å": 0.67, "the_cell's_moment_μB": 0, "highest_filled_orbital": {"eV": -0.09, "percent_on_the_guest": 0}, "lowest_empty_orbital": {"eV": 7.8, "percent_on_the_guest": 1}}, "+1": {"is_settled": false, "nearest_atoms_Å": {"O": [1.39, 1.38, 1.39, 2.63]}, "guest_off_its_site_Å": 0.59, "largest_move_of_a_host_atom_Å": 0.35, "the_cell's_moment_μB": 1, "moment_on_the_guest_μB": 0.01, "highest_filled_orbital": {"eV": -0.07, "percent_on_the_guest": 0}, "lowest_empty_orbital": {"eV": 5.17, "percent_on_the_guest": 2}}, "0": {"is_settled": false, "nearest_atoms_Å": {"O": [1.53, 1.53, 1.53, 1.53]}, "guest_off_its_site_Å": 0.0, "largest_move_of_a_host_atom_Å": 0.25, "the_cell's_moment_μB": 0, "highest_filled_orbital": {"eV": 0.23, "percent_on_the_guest": 1}, "lowest_empty_orbital": {"eV": 8.35, "percent_on_the_guest": 0}}, "-2": {"is_settled": false, "nearest_atoms_Å": {"O": [1.52, 1.55, 1.59], "Al": [2.32]}, "guest_off_its_site_Å": 1.08, "largest_move_of_a_host_atom_Å": 0.37, "the_cell's_moment_μB": 0, "highest_filled_orbital": {"eV": 4.93, "percent_on_the_guest": 37}, "lowest_empty_orbital": {"eV": 8.38, "percent_on_the_guest": 1}}}}}, "structure": {"host": {"relaxed_in": "r²SCAN", "relaxed_by": "our DFT code", "cell": {"a": 12.01}, "sites": [["Y", "24c", 0.125, 0, 0.25], ["Al", "16a", 0, 0, 0], ["Al", "24d", 0.375, 0, 0.25], ["O", "96h", 0.0307, 0.0504, 0.649]], "starting_structure": "a measured one from the Crystallography Open Database"}, "defect_in_r²SCAN": {"supercell_vectors_Å": [[6.005, 6.005, -6.005], [6.005, 6.005, 6.005], [6.005, -6.005, -6.005]], "the_16_nearest_atoms_from_the_guest_by_charge_Å": {"+2, not settled": [["O", -0.72, 1.1, -0.52], ["O", -0.72, -1.09, 0.52], ["O", 1.3, 0.36, 0.68], ["O", 1.3, -0.37, -0.69], ["Y", -2.65, 0.0, 0.01], ["Al", -1.07, -3.0, -0.03], ["Al", -1.07, 3.0, 0.04], ["O", -0.42, -2.61, -1.78], ["O", -0.42, 2.62, 1.79], ["O", -2.3, -0.35, -2.4], ["O", -2.3, 0.36, 2.41], ["O", 1.32, 1.77, -2.65], ["O", 1.32, -1.77, 2.66], ["Al", -1.06, -1.48, -2.98], ["Al", -1.06, 1.49, 2.99], ["Y", 3.51, 0.0, 0.0]], "+1": [["O", -1.21, -0.64, 0.29], ["O", 0.68, 0.77, 0.95], ["O", 0.69, -0.18, -1.21], ["O", -1.57, 1.87, -0.92], ["Y", 2.7, 0.45, -0.17], ["O", 0.58, -1.4, 2.5], ["Al", 1.18, 0.39, 2.84], ["O", 2.42, -1.96, 0.2], ["Al", -1.76, -2.58, -0.21], ["Al", 1.21, -2.57, 1.34], ["O", 0.0, -3.17, 0.2], ["O", -1.17, -2.23, -1.98], ["Y", -3.24, 0.45, -0.16], ["Y", 1.22, -2.62, -1.67], ["Al", 1.18, 0.47, -3.18], ["Y", -1.8, -1.06, 2.91]], "0": [["O", 0.94, 0.49, 1.11], ["O", -0.94, 1.1, -0.49], ["O", 0.94, -0.49, -1.11], ["O", -0.94, -1.11, 0.49], ["Y", 2.9, 0.0, 0.0], ["Y", -2.91, 0.0, 0.0], ["Al", -1.45, -2.97, -0.03], ["Al", 1.45, 0.03, -2.97], ["Al", 1.45, -0.03, 2.97], ["Al", -1.45, 2.97, 0.03], ["O", -0.88, 2.66, 1.82], ["O", 0.88, 1.81, -2.66], ["O", -0.88, -2.67, -1.82], ["O", 0.88, -1.82, 2.67], ["O", 2.69, 2.39, -0.35], ["O", 2.69, -2.39, 0.35]]}}}, "notes": {"on all the methods": ["Charges from +4 to −2 were calculated, in a supercell of 80 atoms whose images lie 10.4 Å apart. There, at one mean-value k-point, away from Γ, VASP relaxed 118 defect structures with PBEsol, and then, with r²SCAN, the best at each charge that the defect held. A relaxation stops, often at its first step in the second functional, once it is predicted to gain under 4 meV more in the first or 8 meV in the second (16 after its first step), and that gain is counted. One that runs out of steps may have up to 50 meV left. The size correction (after Kumagai and Oba) uses a static permittivity of 11.2. Of the structures in PBEsol, 48 began from random distortions on the reported site, at charges of +3, +2, +1 and 0, and nine of these came to no usable end. Where PBEsol left other forms near the best there, the lowest few were relaxed in r²SCAN too. Last, eight in PBEsol began from the best structure of a nearby charge. That stage found no clearly lower state that is counted. Since the first supercell's size can decide between close structures, one more of them, at a charge of +2, was relaxed in r²SCAN in a larger one too. No clearly lower state came of that. Each of two sites of Al had its own search through the charges. The numbers here are for the site Al2, on which the defect costs least in r²SCAN, to within 0.1 eV, in mid-gap.", "The levels on the other site are only for information, and are from r²SCAN's energies in the first supercell, counted from HSE06's valence-band top. On Al1 it costs 2.05 eV more in mid-gap, and has (+3/+1) unsettled at 0.49 eV; (+1/0) at 1.53 eV; (0/−2) at 6.20 eV.", "An electron that might trap itself beside it wasn't sought.", "Only the nearest neighbours are listed, so longer bonds may be left out.", "An element's sites are numbered in the order in which the structure lists them.", "Every value leaves out spin–orbit coupling, which in r²SCAN hardly changes the host's gap.", "The host was relaxed with its symmetry kept. On a coarser k-mesh that both codes took, VASP's gap with the supercell's PAW files differs from our DFT code's in HSE06 by +0.012 eV (+0.2%).", "DD-RSH-CAM's share of exact exchange comes from the electronic permittivity in r²SCAN, and wasn't made self-consistent. Fitted to the screening in the random-phase approximation on r²SCAN's bands, its inverse range is 1.45 Å⁻¹.", "The search can still miss a lower structure. In 91 settled defects of a random sample, twelve further random starting structures at each charge that they held lowered the least energy at some Fermi level by over 0.1 eV in 11, in r²SCAN's first supercell. The median of those falls was 0.4 eV (17% of the gap), and the largest 1.9 eV. Counting unstable charges too, 27 of 424 states fell by over 0.1 eV. This record's values include no such further random structures.", "To scale any error here, 0.1 eV is 1.6% of this crystal's gap in HSE06. The tests and other runs of ours that the methods' notes cite mostly used earlier builds of the programs."], "on r²SCAN": ["Aligned by the mean electrostatic potential, HSE06's valence-band top lies 0.83 eV below r²SCAN's, and its conduction-band bottom 0.31 eV above r²SCAN's, whose gap is 5.12 eV with the supercell's settings. Unless it is said below, a deep level stays put while those edges move, so its depth changes by that edge's shift.", "With r²SCAN, VASP also relaxed the states that are stable or nearly so in a larger supercell, of 160 atoms whose images lie 12.0 Å apart, and corrected them likewise. That changed their energies by +0.05 eV at +2, −0.02 eV at +1 with the hole trapped and −0.03 eV at 0. The results include those changes, while the structures and the relaxation that follows a capture are the first cell's. Any other charge takes the change of the nearest one that was repeated without a trapped carrier. Counting from the valence-band top, the first cell alone gave (+2/+1) unsettled at 0.09 eV; (+1/0) at 1.51 eV.", "The level (+2/+1) isn't settled, since if the localised hole comes out too deep, it comes out too near the valence band. The crossing (+2/0) doesn't depend on that, and lies 0.76 eV above the valence-band top. At the level (+1/0) the hole is localised on a single O (one with 1 Al, 1 B and 2 Y neighbours). Its energy is taken from the orbital that it empties, in the distorted cell with that orbital filled, since r²SCAN would spread it out, and moves with the valence-band top from r²SCAN to HSE06. No negative state was found to be stable in the gap (though the crossing (0/−2) lies only 0.49 eV inside the conduction band).", "At a charge of 0, it has 4 O at 1.53 Å, where Al had 4 O at 1.77 Å. At a charge of +2, it has 4 O at 1.41 to 1.52 Å, where Al had 4 O at 1.77 Å, and lies 0.4 Å off the site, and two O have formed a bond of 1.55 Å. At a charge of +1 the defect has the localised hole. 71% of its orbital is on one O, with 13% on another O nearby. The first O's bond to B, of 1.53 Å, lengthens by 1.07 Å, its bond to Al, of 2.00 Å, shortens by 0.13 Å, and its 2 bonds to Y, of 2.31 to 2.62 Å, change by between −0.26 and +0.01 Å. The O moves 0.62 Å relative to those neighbours. A bond breaks between one B and one O, which part from 1.53 to 2.61 Å.", "At a charge of +1 the defect can capture an electron from the conduction-band bottom, which frees 4.76 eV. The atoms then move, by 3.6 amu^½ Å in mass-weighted distance, and give 1.63 eV to phonons, so the emission peaks at 3.12 eV. Of that relaxation, 0.40 eV is the correction for the cell's size, mostly for the ions' polarisation beyond it. The motion and its forces are only those within the cell. Any error in HSE06's gap passes into these energies. So this capture's relaxation probably includes a step from one well to another, which one pair of parabolas doesn't describe, and no phonon energy, Huang–Rhys factor, barrier or width is given. The electron is taken from its band's edge, though by this method it first traps itself in this crystal, by perhaps 0.25 eV, which would lower the zero-phonon line by as much. In our tests of an earlier version of this method in GaN, emission peaks were 0.15 to 0.9 eV too low, or 4 to 26% of its gap.", "The spin isn't settled, since in the first supercell, with two unpaired electrons the charge of +2 lies only about 0.10 eV higher than with none.", "By this method a hole also traps itself in the perfect crystal, by 0.66 eV, so no more than the rest of its depth binds it to the defect.", "These numbers aren't settled, and are only for information. Counted from the valence-band top, the runs put the level (+2/+1) at 0.03 eV.", "O₂ is taken as no richer than at 1000 K and 1 bar, and all else is at 0 K. With the Fermi level less than 0.51 eV above the valence-band top its energy is below zero, so it would form until it had pushed the Fermi level back.", "The charge +1 may not be stable, since its hole moves with a band edge that may lie far beyond HSE06's. HSE06 often makes so wide a gap too narrow, by a few tenths of an eV or, in the widest, by over 2 eV, so levels may lie further from one edge or both than is given, and one just inside the true gap may be missed. The edges' error also passes into the formation energies of charged states, and of those with a shallow or localised carrier.", "At a charge of +2, some of the holes are in a bond between the host's own O atoms. In r²SCAN the lowest such bond that we found in the perfect crystal, calculated likewise, has its own level (+2/0) 0.23 eV above the valence-band top.", "The chemical potentials rest on energies at 0 K in r²SCAN, by our DFT code, of the elements, the host and any competing phases, each relaxed within its symmetry and searched for lower magnetic states in small cells. Those phases were picked from lists of known and predicted crystals by earlier calculations and learned potentials' estimates, so one may have been missed. Unmeasured cells that seem to be only the host with a little of the guest weren't counted.", "The formation energy depends only on the difference between the two chemical potentials, and other pairs may give the same.", "Between the charges +2 and 0 this B's Bader charge changes by only 0.02 e, so the carriers that make that difference probably lie mostly on the host's atoms.", "This B has no valence electron left to give once the defect's charge is 0, so at +2 the further holes are on the host's atoms."], "on HSE06": ["Our DFT code then relaxed the perfect cell and nine of the defect's structures in HSE06, on the same lattice. The perfect cell's atoms moved by up to 0.01 Å, which gained 0.02 eV, and the defect's structures were given the same moves beforehand. The valence-band top and the gap of 6.28 eV are HSE06's by our DFT code for the crystal's own cell, whose atoms were relaxed likewise, but on a k-mesh and with its symmetry kept. That widened the gap by 0.03 eV.", "At each structure's end our DFT code searched for a lower electronic state, with the net spin free. The atoms were held in that search, so it can miss a state that is lower only once they have moved. For the states that count it found none more than 0.03 eV lower.", "With r²SCAN, VASP also relaxed the states that are stable or nearly so in a larger supercell, of 160 atoms whose images lie 12.0 Å apart, and corrected them likewise. That changed their energies by +0.05 eV at +2, −0.02 eV at +1 and −0.03 eV at 0. HSE06 wasn't run in that cell, and its energies at those charges are given the same changes. Any other charge takes the change of the nearest one that was repeated without a trapped carrier. Where its own hole is spread and not trapped, that state takes the change of the one without it.", "As the Fermi level rises through the gap, the defect's charge goes from +2 to +1, then 0. (+2/+1) lies 0.72 eV above the valence-band top and 5.56 eV below the conduction-band bottom. (+1/0) lies 1.09 eV above the valence-band top and 5.19 eV below the conduction-band bottom. No negative state was found to be stable in the gap (though the crossing (0/−2) lies only 0.44 eV inside the conduction band).", "Counting from the valence-band top, the study from r²SCAN's energies, in HSE06's gap of 6.25 eV on r²SCAN's structure, has (+2/+1) unsettled at 0.03 eV; (+1/0) at 1.50 eV. That study's energy at a charge of +1 isn't plain r²SCAN's, whose self-interaction tends to spread a carrier. The trapped hole's energy is taken from its orbital, as calculated in the same structure without that carrier.", "At a charge of 0, it has 4 O at 1.53 Å, where Al had 4 O at 1.77 Å. At a charge of +1, with one unpaired electron and 75% of the atoms' spin on one O, it has 3 O at 1.40 Å, where Al had 4 O at 1.77 Å (of which 1 O is now 2.61 Å away), and lies 0.6 Å off the site. At a charge of +2, it has 4 O at 1.40 to 1.51 Å, where Al had 4 O at 1.77 Å, and lies 0.4 Å off the site, and two O have formed a bond of 1.52 Å.", "At a charge of +4 it can rearrange, but the best such structure that was found misses being stable by 0.35 eV where it comes nearest: it has 3 O at 1.33 to 1.47 Å, where Al had 4 O at 1.77 Å (of which 1 O is now 2.13 Å away), and lies 0.6 Å off the site, and one O atom has moved 1.3 Å towards the defect's site, and two O have formed a bond of 1.42 Å.", "The defect's own relaxation in HSE06 gained 1.69 eV at +4, 0.27 eV at +3, 0.02 eV at +2, 0.01 eV at +1, 0.00 eV at 0 and 0.02 eV at −2. With self-interaction taken out, the study in r²SCAN traps a hole 1.50 eV from the valence-band top, at a charge of +1. Methods can differ by half an eV or more on such a carrier, even on one structure.", "At a charge of +1 the defect can capture an electron from the conduction-band bottom, which frees 5.19 eV. The atoms then move, by 3.6 amu^½ Å in mass-weighted distance, and give 1.66 eV to phonons, so the emission peaks at 3.53 eV. Of that relaxation, 0.40 eV is the correction for the cell's size, mostly for the ions' polarisation beyond it. The motion and its forces are only those within the cell. Any error in HSE06's gap passes into these energies. So this capture's relaxation probably includes a step from one well to another, which one pair of parabolas doesn't describe, and no phonon energy, Huang–Rhys factor, barrier or width is given. This hybrid's light, as it's calculated here, wasn't checked against measurement.", "In the study in r²SCAN, the last hole at a charge of +2 is bound hardly more deeply, if at all, than one that traps itself in the perfect crystal, which gains 0.66 eV with its self-interaction avoided. So it may belong or pass to the host, and that charge may not be stable. HSE06 often makes so wide a gap too narrow, by a few tenths of an eV or, in the widest, by over 2 eV, so levels may lie further from one edge or both than is given, and one just inside the true gap may be missed.", "The search can miss holes that are trapped on separate anions, and the hybrid was given a further start for them only where its notes say so, on one choice of atoms. So a state with several holes may lie lower than any here, by some tenths of an eV or more, which would move or add levels on the valence band's side.", "At a charge of +2, some of the holes are in a bond between the host's own O atoms. In HSE06 the lowest such bond that we found in the perfect crystal, calculated likewise, has its own level (+2/0) 0.34 eV above the valence-band top. To move two of the defect's holes into one far away would cost 1.12 eV at +2.", "This B has no valence electron left to give once the defect's charge is 0, so at +2 the further holes are on the host's atoms."], "on DD-RSH-CAM": ["Our DFT code then relaxed the perfect cell and nine of the defect's structures in DD-RSH-CAM, on the same lattice. The perfect cell's atoms moved by up to 0.02 Å, which gained 0.08 eV, and the defect's structures were given the same moves beforehand. The valence-band top and the gap of 8.08 eV are DD-RSH-CAM's by our DFT code for the crystal's own cell, whose atoms were relaxed likewise, but on a k-mesh and with its symmetry kept. That widened the gap by 0.01 eV. DD-RSH-CAM's share of exact exchange falls from 100% at short range to 29% at long range, which is the inverse of the crystal's electronic permittivity, and is half way between at 0.3 Å.", "At a charge of +4, some of the holes are in a bond between the host's own O atoms. In DD-RSH-CAM the lowest such bond that we found in the perfect crystal, calculated likewise, has its own level (+2/0) 1.56 eV above the valence-band top. The defect's state in DD-RSH-CAM lies 1.07 eV higher than it would with such holes in such bonds far away (by that bond's energy in the first supercell), so they are taken as the host's, and that method counts no charge from +4 up. Whether a charge more positive than +2 is stable isn't known.", "At each structure's end our DFT code searched for a lower electronic state, with the net spin free. The atoms were held in that search, so it can miss a state that is lower only once they have moved. For the states that count it found none more than 0.03 eV lower.", "With r²SCAN, VASP also relaxed the states that are stable or nearly so in a larger supercell, of 160 atoms whose images lie 12.0 Å apart, and corrected them likewise. That changed their energies by +0.05 eV at +2, −0.02 eV at +1 and −0.03 eV at 0. DD-RSH-CAM wasn't run in that cell, and its energies at those charges are given the same changes. Any other charge takes the change of the nearest one that was repeated without a trapped carrier. Where its own hole is spread and not trapped, that state takes the change of the one without it.", "As the Fermi level rises through the gap, the defect's charge seems to go from +4 to +2, then +1, then 0, then −2. (+4/+2) isn't settled, and came out 1.05 eV above the valence-band top and 7.03 eV below the conduction-band bottom. It takes more than one electron at once (negative U), and there the charge +3 lies 0.15 eV higher. (+2/+1) isn't settled, and came out 1.75 eV above the valence-band top and 6.32 eV below the conduction-band bottom. (+1/0) isn't settled, and came out 2.76 eV above the valence-band top and 5.32 eV below the conduction-band bottom. (0/−2) isn't settled: at a charge of −1, its hole might trap itself in so polar a crystal, and no distortion that would trap it was calculated. Whatever that state's energy, the charges 0 and −2 cross 7.99 eV above the valence-band top and 0.09 eV below the conduction-band bottom. The charge of 0 may not be stable at all, since the state at a charge of −1 may lie lower.", "Counting from the valence-band top, the study from r²SCAN's energies, in HSE06's gap of 6.3 eV, has (+2/+1) unsettled at 0.03 eV; (+1/0) at 1.50 eV. That puts (+1/0) 4.76 eV below HSE06's conduction-band bottom. That study's energy at a charge of +1 isn't plain r²SCAN's, whose self-interaction tends to spread a carrier. The trapped hole's energy is taken from its orbital, as calculated in the same structure without that carrier.", "At a charge of 0, it has 4 O at 1.53 Å, where Al had 4 O at 1.76 Å. At a charge of +1, with one unpaired electron and 84% of the atoms' spin on one O, it has 3 O at 1.39 Å, where Al had 4 O at 1.76 Å (of which 1 O is now 2.63 Å away), and lies 0.6 Å off the site. At a charge of +2, it has 4 O at 1.40 to 1.50 Å, where Al had 4 O at 1.76 Å, and lies 0.4 Å off the site, and two O have formed a bond of 1.48 Å. At a charge of −2, it has 3 O at 1.52 to 1.59 Å, where Al had 4 O at 1.76 Å (of which 1 O is now 3.18 Å away), and lies 1.1 Å off the site. At a charge of +4, it has 3 O at 1.32 to 1.46 Å, where Al had 4 O at 1.76 Å (of which 1 O is now 2.14 Å away), and lies 0.6 Å off the site, and one O atom has moved 1.4 Å towards the defect's site, and two O have formed a bond of 1.39 Å.", "The defect's own relaxation in DD-RSH-CAM gained 3.36 eV at +4, 0.58 eV at +3, 0.05 eV at +2, 0.06 eV at +1, 0.01 eV at 0 and 0.05 eV at −2. With self-interaction taken out, the study in r²SCAN traps a hole 1.50 eV from the valence-band top, at a charge of +1. Methods can differ by half an eV or more on such a carrier, even on one structure.", "The following capture's numbers are only for information, and aren't settled, since its level isn't. At a charge of +1 the defect can capture an electron from the conduction-band bottom, which frees 5.32 eV. The atoms then move, by 3.8 amu^½ Å in mass-weighted distance, and give 1.50 eV to phonons, so the emission peaks at 3.82 eV. Of that relaxation, 0.41 eV is the correction for the cell's size, mostly for the ions' polarisation beyond it. The motion and its forces are only those within the cell. Any error in DD-RSH-CAM's gap passes into these energies. So this capture's relaxation probably includes a step from one well to another, which one pair of parabolas doesn't describe, and no phonon energy, Huang–Rhys factor, barrier or width is given.", "In our tests on oxides of Zn, Cd or main-group metals, DD-RSH-CAM's gap was usually wider than the measured one, in nine of them by 0.7 eV on average. So this gap may be too wide, and levels may lie nearer one edge or both than is given.", "The search can miss holes that are trapped on separate anions, and the hybrid was given a further start for them only where its notes say so, on one choice of atoms. So a state with several holes may lie lower than any here, by some tenths of an eV or more, which would move or add levels on the valence band's side.", "At a charge of +2, some of the holes are in a bond between the host's own O atoms. In DD-RSH-CAM the lowest such bond that we found in the perfect crystal, calculated likewise, has its own level (+2/0) 1.56 eV above the valence-band top.", "This B has no valence electron left to give once the defect's charge is 0, so at +2 and +4 the further holes are on the host's atoms."]}, "run_times": ["HSE06 single point, with a search for lower states, in our DFT code (80 atoms): 19 s on one H200.", "HSE06 relaxation, with a search for lower states, in our DFT code (80 atoms): 14 s on one H100.", "HSE06 band edges of the host in our DFT code (80 atoms): 66 s on 16 vCPUs (AMD EPYC).", "HSE06 relaxation of the host's own cell in our DFT code (80 atoms): 94 s on 8 vCPUs (AMD EPYC).", "HSE06 band edges of the host in our DFT code (80 atoms): 434 s on 8 vCPUs (Intel Xeon).", "HSE06 relaxation, with a search for lower states, in our DFT code, 9 runs (80 atoms): 273 to 1,926 s each on 8 vCPUs (AMD EPYC, Intel Xeon).", "DD-RSH-CAM single point, with a search for lower states, in our DFT code (80 atoms): 29 s on one H200.", "DD-RSH-CAM relaxation, with a search for lower states, in our DFT code (80 atoms): 17 s on one H200.", "DD-RSH-CAM band edges of the host in our DFT code (80 atoms): 80 s on 16 vCPUs (AMD EPYC).", "DD-RSH-CAM relaxation of the host's own cell in our DFT code (80 atoms): 570 s on 8 vCPUs (Intel Xeon).", "DD-RSH-CAM band edges of the host in our DFT code (80 atoms): 540 s on 8 vCPUs (Intel Xeon).", "DD-RSH-CAM relaxation, with a search for lower states, in our DFT code, 9 runs (80 atoms): 853 to 2,963 s each on 8 vCPUs (AMD EPYC, Intel Xeon).", "HSE06 single point, with a search for lower states, in our DFT code (80 atoms): 103 s on 8 vCPUs (AMD EPYC).", "DD-RSH-CAM single point, with a search for lower states, in our DFT code (80 atoms): 407 s on 8 vCPUs (Intel Xeon).", "HSE06 single point of a reference in our DFT code, 2 runs (1 to 12 atoms): 11 to 20 s each on 8 vCPUs (AMD EPYC).", "r²SCAN single point, with a search for lower states, in our DFT code, 4 runs (80 atoms): 51 to 241 s each on 8 vCPUs (Intel Xeon).", "r²SCAN single point of a reference in our DFT code, 2 runs (1 to 12 atoms): 3 to 4 s each on 8 vCPUs (AMD EPYC)."]}